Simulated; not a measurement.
{"material": "BiLuO₃/SrSnO₃ on SrSnO₃(001)", "family": "junctions of perovskite oxides", "design": {"substrate": "SrSnO3", "face": "001", "first": "BiLuO3", "second": "SrSnO3"}, "junction": "BiLuO₃/SrSnO₃ on SrSnO₃(001)", "structure": "perovskite", "substrate": "SrSnO₃", "face": "(001)", "method": {"program": "dft", "version": "0.2.0 for most permittivities and relaxations of superlattices", "settings": "PAW at 520 eV. Each layer is relaxed in r²SCAN as a strained bulk crystal. Its band edges are those of a dielectric-dependent hybrid, which is PBE0 with its share of exact exchange set once to the inverse of the layer's electronic permittivity in r²SCAN. r²SCAN adds the shifts from a finer k-mesh and from spin–orbit coupling. The potentials at the atoms of an r²SCAN superlattice line up the two layers, whose middles are held while the interfaces relax, and the barriers are the mean of its two interfaces'."}, "check_against_measurements": {"summary": "The barrier for holes was compared with five measured junctions (Schafranek et al., 2011; Treske et al., 2015; Baniecki et al., 2017; Kim et al., 2019; Hoffmann et al., 2026), which are too few for a verdict. Two of the five are photoemission values that their authors think 0.3 and 0.4 eV too small, and two more junctions were left out since laboratories disagree. Its mean error was 0.58 eV in a value, more than the measured values' mean size of 0.34 eV, and 0.43 eV in a change between two junctions, which beats predicting no change (0.73 eV) only through one of the five. Two barriers calculated as 1.1 eV were measured as 0.16 and 0.30 eV, and one calculated as −0.54 eV as 0.15 eV. HSE06, which hadn't been chosen beforehand, did better on the same five, with 0.37 eV in a value and 0.16 eV in a change. The barrier for electrons did worse than predicting no change, with a mean error of 1.2 eV on six junctions, whose values were derived from valence offsets and gaps, or from tunnelling fits that their authors call underestimates (Kim et al., 2017 and 2019; Cho et al., 2021). Alloys and the gaps are unchecked.", "properties": {"barrier for holes": {"bar": "missed, with too few cases, an error in a change of 0.43 eV, against a bar of 0.35 and 0.73 for predicting no change, and an error in a value of 0.58 eV, against a bar of 0.17", "least_change_taken_as_resolved": "0.75 eV"}}, "failed": {"barrier for electrons": "an error in a change of 0.83 eV, against a bar of 0.13 and 0.27 for predicting no change"}}, "warnings": "An alloy is one small ordered cell, the interfaces are undoped, and the atoms don't vibrate. Whether a layer could be grown, or would relax its strain, separate or take another structure, is untested. Each bulk layer keeps a centre of inversion, so a ferroelectric is calculated unpolarised. The superlattice's free planes can polarise. In five junctions with a titanate, barring their moves in the plane changed the r²SCAN line-up by up to 0.05 eV. Relaxed in the DFT code's r²SCAN, eleven alloys' lattice constants lay from 0.1% below to 0.8% above the interpolated ones, so an alloy's strains can be out by that much. Two B cations in equal amounts are in rock-salt order, whose gap may be far from a random alloy's. The layers share an AO plane at one interface and a BO₂ plane at the other, and the barriers are the mean of the two. Those planes leave no charge even where the cations' valences differ, so any electron gas is left out.", "definitions": "The barrier for electrons is the second layer's conduction edge less the first's, and that for holes is the first's valence edge less the second's. Of the four methods, the last is the result, and the only one that the check against measurements speaks of. The substrate only sets the lattice in the plane. Strain is positive under tension, against a lattice that in an alloy is interpolated linearly between calculated ones.", "barriers_from_the_first_layer_into_the_second_eV": {"r²SCAN": {"electrons": -1.495, "holes": 0.934}, "HSE06": {"electrons": -1.562, "holes": 1.277}, "dielectric-dependent hybrid": {"electrons": -1.403, "holes": 1.608}, "that hybrid with spin–orbit coupling": {"electrons": -0.885, "holes": 1.61}}, "calculated_alignment": "staggered (type II)", "layers": [{"material": "BiLuO₃", "is_an_ordered_model_of_an_alloy": false, "strains_along_the_cell_vectors_in_the_plane_percent": [-2.74, -2.74], "principal_strains_in_the_plane_percent": [-2.74, -2.74], "strain_along_the_growth_percent": 2.4, "mean_bonds_A": {"Lu–O": 2.209}, "mean_B_O_B_angles_degrees": {"in the plane": 136.4, "across the plane": 139.5}, "electronic_permittivity_r2scan": 5.48, "share_of_exact_exchange": 0.183, "orbitals_of_the_edges_r2scan": {"valence": {"O 2p": 0.756, "Lu 4f": 0.038, "Bi 6s": 0.19, "Bi 6p": 0.012}, "conduction": {"O 2s": 0.151, "O 2p": 0.151, "Lu 5s": 0.007, "Lu 6s": 0.021, "Lu 5d": 0.147, "Bi 6p": 0.522}}, "gap_eV": {"r²SCAN": 3.192, "HSE06": 3.827, "dielectric-dependent hybrid": 4.071, "that hybrid with spin–orbit coupling": 3.557}, "structure_before_relaxing_A": {"symbols": ["O", "O", "O", "O", "O", "O", "O", "O", "O", "O", "O", "O", "Lu", "Lu", "Lu", "Lu", "Bi", "Bi", "Bi", "Bi"], "cell": [[5.723, 0.0, 0.0], [0.0, 5.723, 0.0], [0.0, 0.0, 8.460672]], "positions": [[1.287675, 1.573825, -0.211523], [4.149175, 1.287675, 0.211523], [1.573825, 4.435325, -0.211523], [4.435325, 4.149175, 0.211523], [0.286142, 0.0, 2.115168], [2.575358, 2.8615, 2.115168], [1.287675, 1.573825, 4.441859], [4.149175, 1.287675, 4.018813], [1.573825, 4.435325, 4.441859], [4.435325, 4.149175, 4.018813], [-0.286142, 0.0, 6.345504], [3.147642, 2.8615, 6.345504], [0.0, 0.0, 0.0], [2.8615, 2.8615, 0.0], [0.0, 0.0, 4.230336], [2.8615, 2.8615, 4.230336], [2.8615, 0.0, 2.115168], [0.0, 2.8615, 2.115168], [2.8615, 0.0, 6.345504], [0.0, 2.8615, 6.345504]]}, "structure_after_relaxing_A": {"symbols": ["O", "O", "O", "O", "O", "O", "O", "O", "O", "O", "O", "O", "Lu", "Lu", "Lu", "Lu", "Bi", "Bi", "Bi", "Bi"], "cell": [[5.723, 0.0, 0.0], [0.0, 5.723, 0.0], [0.0, 0.0, 8.520422]], "positions": [[1.007852, 1.828177, 7.95688], [3.869352, 1.033323, 0.563542], [1.853648, 4.689677, 7.95688], [4.715148, 3.894823, 0.563542], [0.757427, 0.208326, 2.130106], [2.104073, 3.069826, 2.130106], [1.007852, 1.828177, 4.823753], [3.869352, 1.033323, 3.696669], [1.853648, 4.689677, 4.823753], [4.715148, 3.894823, 3.696669], [4.965573, -0.208326, 6.390317], [3.618927, 2.653174, 6.390317], [-0.0, 0.0, -0.0], [2.8615, 2.8615, -0.0], [0.0, 0.0, 4.260211], [2.8615, 2.8615, 4.260211], [2.929265, -0.20895, 2.130106], [-0.067765, 2.65255, 2.130106], [2.793735, 0.20895, 6.390317], [0.067765, 3.07045, 6.390317]]}}, {"material": "SrSnO₃", "is_an_ordered_model_of_an_alloy": false, "strains_along_the_cell_vectors_in_the_plane_percent": [0.0, 0.0], "principal_strains_in_the_plane_percent": [0.0, 0.0], "strain_along_the_growth_percent": -0.06, "mean_bonds_A": {"Sn–O": 2.06}, "mean_B_O_B_angles_degrees": {"in the plane": 158.3, "across the plane": 158.1}, "electronic_permittivity_r2scan": 3.98, "share_of_exact_exchange": 0.251, "orbitals_of_the_edges_r2scan": {"valence": {"O 2p": 0.992, "Sr 4p": 0.006}, "conduction": {"O 2s": 0.236, "O 2p": 0.208, "Sn 5s": 0.456, "Sr 4s": 0.007, "Sr 5s": 0.092}}, "gap_eV": {"r²SCAN": 2.631, "HSE06": 3.542, "dielectric-dependent hybrid": 4.276, "that hybrid with spin–orbit coupling": 4.281}, "structure_before_relaxing_A": {"symbols": ["O", "O", "O", "O", "O", "O", "O", "O", "O", "O", "O", "O", "Sn", "Sn", "Sn", "Sn", "Sr", "Sr", "Sr", "Sr"], "cell": [[5.723, 0.0, 0.0], [0.0, 5.723, 0.0], [0.0, 0.0, 8.094]], "positions": [[1.287675, 1.573825, -0.202339], [4.149175, 1.287675, 0.202339], [1.573825, 4.435325, -0.202339], [4.435325, 4.149175, 0.202339], [0.286166, 0.0, 2.0235], [2.575334, 2.8615, 2.0235], [1.287675, 1.573825, 4.249339], [4.149175, 1.287675, 3.844661], [1.573825, 4.435325, 4.249339], [4.435325, 4.149175, 3.844661], [-0.286166, 0.0, 6.0705], [3.147666, 2.8615, 6.0705], [0.0, 0.0, 0.0], [2.8615, 2.8615, 0.0], [0.0, 0.0, 4.047], [2.8615, 2.8615, 4.047], [2.8615, 0.0, 2.0235], [0.0, 2.8615, 2.0235], [2.8615, 0.0, 6.0705], [0.0, 2.8615, 6.0705]]}, "structure_after_relaxing_A": {"symbols": ["O", "O", "O", "O", "O", "O", "O", "O", "O", "O", "O", "O", "Sn", "Sn", "Sn", "Sn", "Sr", "Sr", "Sr", "Sr"], "cell": [[5.723, 0.0, 0.0], [0.0, 5.723, 0.0], [0.0, 0.0, 8.089537]], "positions": [[1.243903, 1.615774, 7.803698], [4.105403, 1.245726, 0.285839], [1.617597, 4.477274, 7.803698], [4.479097, 4.107226, 0.285839], [0.38416, 0.076092, 2.022384], [2.47734, 2.937592, 2.022384], [1.243903, 1.615774, 4.330608], [4.105403, 1.245726, 3.758929], [1.617597, 4.477274, 4.330608], [4.479097, 4.107226, 3.758929], [5.33884, -0.076092, 6.067153], [3.24566, 2.785408, 6.067153], [0.0, 0.0, -0.0], [2.8615, 2.8615, -0.0], [-0.0, 0.0, 4.044769], [2.8615, 2.8615, 4.044769], [2.892675, -0.151391, 2.022384], [-0.031175, 2.710109, 2.022384], [2.830325, 0.151391, 6.067153], [0.031175, 3.012891, 6.067153]]}}], "superlattice": {"thicknesses_A": {"BiLuO₃": 23.4, "SrSnO₃": 26.3}, "atoms_held": [1, 3, 6, 8, 11, 14, 17, 20, 23, 26, 29, 31, 34, 36, 39, 42, 45, 48, 51, 53, 56, 59, 63, 66, 70, 73, 76, 79, 82, 85, 89, 92, 95, 98, 102, 105, 108, 111, 115, 118], "structure_before_relaxing_A": {"symbols": ["O", "O", "O", "O", "O", "O", "O", "O", "O", "O", "O", "O", "O", "O", "O", "O", "O", "O", "O", "O", "O", "O", "O", "O", "O", "O", "O", "O", "O", "O", "O", "O", "O", "Lu", "Lu", "Lu", "Lu", "Lu", "Lu", "Lu", "Lu", "Lu", "Lu", "Lu", "Bi", "Bi", "Bi", "Bi", "Bi", "Bi", "Bi", "Bi", "Bi", "Bi", "Bi", "O", "O", "O", "O", "O", "O", "O", "O", "O", "O", "O", "O", "O", "O", "O", "O", "O", "O", "O", "O", "O", "O", "O", "O", "O", "O", "O", "O", "O", "O", "O", "O", "O", "O", "O", "O", "O", "O", "O", "Sn", "Sn", "Sn", "Sn", "Sn", "Sn", "Sn", "Sn", "Sn", "Sn", "Sn", "Sn", "Sn", "Sr", "Sr", "Sr", "Sr", "Sr", "Sr", "Sr", "Sr", "Sr", "Sr", "Sr", "Sr", "Sr"], "cell": [[5.723, 0.0, 0.0], [0.0, 5.723, 0.0], [0.0, 0.0, 49.722156]], "positions": [[1.007852, 1.828177, 49.158614], [1.007852, 1.828177, 7.95688], [1.007852, 1.828177, 16.477302], [3.869352, 1.033323, 9.083964], [3.869352, 1.033323, 17.604386], [1.853648, 4.689677, 49.158614], [1.853648, 4.689677, 7.95688], [1.853648, 4.689677, 16.477302], [4.715148, 3.894823, 9.083964], [4.715148, 3.894823, 17.604386], [0.757427, 0.208326, 2.130106], [0.757427, 0.208326, 10.650528], [0.757427, 0.208326, 19.17095], [2.104073, 3.069826, 2.130106], [2.104073, 3.069826, 10.650528], [2.104073, 3.069826, 19.17095], [1.007852, 1.828177, 4.823753], [1.007852, 1.828177, 13.344175], [1.007852, 1.828177, 21.864597], [3.869352, 1.033323, 3.696669], [3.869352, 1.033323, 12.217091], [3.869352, 1.033323, 20.737513], [1.853648, 4.689677, 4.823753], [1.853648, 4.689677, 13.344175], [1.853648, 4.689677, 21.864597], [4.715148, 3.894823, 3.696669], [4.715148, 3.894823, 12.217091], [4.715148, 3.894823, 20.737513], [4.965573, 5.514674, 6.390317], [4.965573, 5.514674, 14.910739], [3.618927, 2.653174, 6.390317], [3.618927, 2.653174, 14.910739], [3.618927, 2.653174, 23.431161], [0.0, 0.0, -0.0], [0.0, 0.0, 8.520422], [0.0, 0.0, 17.040844], [2.8615, 2.8615, 8.520422], [2.8615, 2.8615, 17.040844], [0.0, 0.0, 4.260211], [0.0, 0.0, 12.780633], [0.0, 0.0, 21.301055], [2.8615, 2.8615, 4.260211], [2.8615, 2.8615, 12.780633], [2.8615, 2.8615, 21.301055], [2.929265, 5.51405, 2.130106], [2.929265, 5.51405, 10.650528], [2.929265, 5.51405, 19.17095], [5.655235, 2.65255, 2.130106], [5.655235, 2.65255, 10.650528], [5.655235, 2.65255, 19.17095], [2.793735, 0.20895, 6.390317], [2.793735, 0.20895, 14.910739], [0.067765, 3.07045, 6.390317], [0.067765, 3.07045, 14.910739], [0.067765, 3.07045, 23.431161], [1.243903, 1.615774, 25.167706], [1.243903, 1.615774, 33.257243], [1.243903, 1.615774, 41.34678], [4.105403, 1.245726, 25.739384], [4.105403, 1.245726, 33.828921], [4.105403, 1.245726, 41.918458], [4.105403, 1.245726, 0.285839], [1.617597, 4.477274, 25.167706], [1.617597, 4.477274, 33.257243], [1.617597, 4.477274, 41.34678], [4.479097, 4.107226, 25.739384], [4.479097, 4.107226, 33.828921], [4.479097, 4.107226, 41.918458], [4.479097, 4.107226, 0.285839], [0.38416, 0.076092, 27.475929], [0.38416, 0.076092, 35.565466], [0.38416, 0.076092, 43.655003], [2.47734, 2.937592, 27.475929], [2.47734, 2.937592, 35.565466], [2.47734, 2.937592, 43.655003], [1.243903, 1.615774, 29.784153], [1.243903, 1.615774, 37.87369], [1.243903, 1.615774, 45.963227], [4.105403, 1.245726, 29.212474], [4.105403, 1.245726, 37.302011], [4.105403, 1.245726, 45.391548], [1.617597, 4.477274, 29.784153], [1.617597, 4.477274, 37.87369], [1.617597, 4.477274, 45.963227], [4.479097, 4.107226, 29.212474], [4.479097, 4.107226, 37.302011], [4.479097, 4.107226, 45.391548], [5.33884, 5.646908, 23.431161], [5.33884, 5.646908, 31.520698], [5.33884, 5.646908, 39.610235], [5.33884, 5.646908, 47.699772], [3.24566, 2.785408, 31.520698], [3.24566, 2.785408, 39.610235], [3.24566, 2.785408, 47.699772], [0.0, -0.0, 25.453545], [0.0, -0.0, 33.543082], [0.0, -0.0, 41.632619], [2.8615, 2.8615, 25.453545], [2.8615, 2.8615, 33.543082], [2.8615, 2.8615, 41.632619], [2.8615, 2.8615, -0.0], [0.0, -0.0, 29.498314], [0.0, -0.0, 37.587851], [0.0, -0.0, 45.677388], [2.8615, 2.8615, 29.498314], [2.8615, 2.8615, 37.587851], [2.8615, 2.8615, 45.677388], [2.892675, 5.571609, 27.475929], [2.892675, 5.571609, 35.565466], [2.892675, 5.571609, 43.655003], [5.691825, 2.710109, 27.475929], [5.691825, 2.710109, 35.565466], [5.691825, 2.710109, 43.655003], [2.830325, 0.151391, 23.431161], [2.830325, 0.151391, 31.520698], [2.830325, 0.151391, 39.610235], [2.830325, 0.151391, 47.699772], [0.031175, 3.012891, 31.520698], [0.031175, 3.012891, 39.610235], [0.031175, 3.012891, 47.699772]]}, "structure_after_relaxing_A": {"symbols": ["O", "O", "O", "O", "O", "O", "O", "O", "O", "O", "O", "O", "O", "O", "O", "O", "O", "O", "O", "O", "O", "O", "O", "O", "O", "O", "O", "O", "O", "O", "O", "O", "O", "Lu", "Lu", "Lu", "Lu", "Lu", "Lu", "Lu", "Lu", "Lu", "Lu", "Lu", "Bi", "Bi", "Bi", "Bi", "Bi", "Bi", "Bi", "Bi", "Bi", "Bi", "Bi", "O", "O", "O", "O", "O", "O", "O", "O", "O", "O", "O", "O", "O", "O", "O", "O", "O", "O", "O", "O", "O", "O", "O", "O", "O", "O", "O", "O", "O", "O", "O", "O", "O", "O", "O", "O", "O", "O", "O", "Sn", "Sn", "Sn", "Sn", "Sn", "Sn", "Sn", "Sn", "Sn", "Sn", "Sn", "Sn", "Sn", "Sr", "Sr", "Sr", "Sr", "Sr", "Sr", "Sr", "Sr", "Sr", "Sr", "Sr", "Sr", "Sr"], "cell": [[5.723, 0.0, 0.0], [0.0, 5.723, 0.0], [0.0, 0.0, 49.722156]], "positions": [[1.122088, 1.824921, 49.455426], [1.007852, 1.828177, 7.95688], [1.014273, 1.821969, 16.471095], [3.869352, 1.033323, 9.083964], [3.870571, 1.037094, 17.628027], [1.841338, 4.625479, 49.499815], [1.853648, 4.689677, 7.95688], [1.853663, 4.68971, 16.477949], [4.715148, 3.894823, 9.083964], [4.727011, 3.885673, 17.616361], [0.718259, 0.241223, 2.195125], [0.757427, 0.208326, 10.650528], [0.746913, 0.201295, 19.172155], [2.180773, 3.06015, 2.126042], [2.104073, 3.069826, 10.650528], [2.089757, 3.070446, 19.157038], [1.033556, 1.822558, 4.826604], [1.007852, 1.828177, 13.344175], [1.036868, 1.756319, 21.857959], [3.911449, 1.060058, 3.639206], [3.869352, 1.033323, 12.217091], [3.739283, 0.93121, 20.863607], [1.875357, 4.695625, 4.802925], [1.853648, 4.689677, 13.344175], [1.560527, 4.453788, 21.954128], [4.743161, 3.882852, 3.690968], [4.715148, 3.894823, 12.217091], [4.675514, 3.868013, 20.774852], [4.955535, 5.515965, 6.401525], [4.965573, 5.514674, 14.910739], [3.635057, 2.647854, 6.392568], [3.618927, 2.653174, 14.910739], [3.413717, 2.745936, 23.454904], [0.033562, 0.012059, 0.046583], [0.0, 0.0, 8.520422], [-0.001408, 0.001131, 17.044783], [2.8615, 2.8615, 8.520422], [2.863908, 2.862096, 17.040282], [-0.019973, -0.003326, 4.283985], [0.0, 0.0, 12.780633], [-0.026743, 0.012452, 21.309468], [2.900486, 2.86151, 4.265841], [2.8615, 2.8615, 12.780633], [2.826703, 2.855577, 21.314588], [2.875936, 5.533934, 2.069686], [2.929265, 5.51405, 10.650528], [2.912403, 5.5132, 19.175221], [5.665467, 2.635025, 2.08764], [5.655235, 2.65255, 10.650528], [5.659458, 2.667101, 19.19836], [2.783002, 0.209087, 6.388749], [2.793735, 0.20895, 14.910739], [0.083723, 3.06583, 6.379936], [0.067765, 3.07045, 14.910739], [0.182719, 3.160807, 23.360434], [1.225495, 1.641171, 25.0742], [1.243903, 1.615774, 33.257243], [1.243641, 1.6159, 41.346847], [4.08873, 1.254633, 25.837331], [4.105403, 1.245726, 33.828921], [4.106726, 1.248605, 41.917542], [3.870498, 1.167233, 0.497434], [1.565353, 4.437068, 25.100698], [1.617597, 4.477274, 33.257243], [1.615982, 4.478541, 41.345981], [4.433069, 4.15839, 25.885953], [4.479097, 4.107226, 33.828921], [4.477284, 4.110681, 41.915638], [4.561636, 3.917546, 0.496243], [0.420162, 0.104777, 27.46129], [0.38416, 0.076092, 35.565466], [0.38562, 0.077825, 43.655428], [2.443759, 2.934535, 27.469192], [2.47734, 2.937592, 35.565466], [2.471516, 2.942344, 43.653631], [1.254981, 1.609059, 29.797214], [1.243903, 1.615774, 37.87369], [1.257677, 1.615409, 45.962364], [4.11801, 1.255624, 29.220028], [4.105403, 1.245726, 37.302011], [4.109316, 1.263099, 45.375337], [1.61631, 4.4754, 29.784104], [1.617597, 4.477274, 37.87369], [1.620796, 4.475728, 45.967425], [4.476772, 4.116295, 29.215056], [4.479097, 4.107226, 37.302011], [4.473735, 4.109207, 45.367166], [5.200114, 5.538078, 23.470548], [5.341904, 5.647038, 31.519109], [5.33884, 5.646908, 39.610235], [5.330035, 5.631186, 47.669228], [3.245455, 2.790119, 31.519097], [3.24566, 2.785408, 39.610235], [3.276201, 2.765574, 47.736904], [-0.052795, 0.017387, 25.449247], [0.0, 0.0, 33.543082], [-0.000714, 0.000983, 41.630647], [2.911353, 2.874077, 25.44767], [2.8615, 2.8615, 33.543082], [2.860332, 2.863153, 41.633232], [2.804606, 2.881341, 0.05876], [0.007099, 0.003352, 29.49294], [0.0, 0.0, 37.587851], [-0.006939, 0.005115, 45.673159], [2.860333, 2.86078, 29.492697], [2.8615, 2.8615, 37.587851], [2.868572, 2.870069, 45.681423], [2.896334, 5.566058, 27.521133], [2.892675, 5.571609, 35.565466], [2.89086, 5.574831, 43.647618], [5.691839, 2.713939, 27.48658], [5.691825, 2.710109, 35.565466], [5.692589, 2.711495, 43.641939], [2.775275, 0.219449, 23.448062], [2.833366, 0.151062, 31.52377], [2.830325, 0.151391, 39.610235], [2.835143, 0.193226, 47.653143], [0.03028, 3.013285, 31.520042], [0.031175, 3.012891, 39.610235], [0.028022, 3.041537, 47.634669]]}}, "run_times": ["r²SCAN relaxation of a strained layer in the DFT code, 4 runs (20 atoms): 24 to 116 s each on 16 vCPUs (AMD EPYC, Intel Xeon).", "r²SCAN bands and permittivity of a strained layer in the DFT code, 2 runs (20 atoms): 63 to 155 s each on 16 vCPUs (AMD EPYC, Intel Xeon).", "r²SCAN, HSE06, dielectric-dependent hybrid and spin–orbit levels of a strained layer in the DFT code, 2 runs (20 atoms): 184 to 237 s each on 16 vCPUs (Intel Xeon).", "r²SCAN relaxation of the superlattice (120 atoms): 578 s on 16 vCPUs (Intel Xeon)."]}